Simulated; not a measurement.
{"formula": "Ca3Ni2Ge4", "space_group": "C2/m", "property": "optical response and colour of a metal", "method": {"name": "r²SCAN", "program": "dft", "known_error": "In our tests on 21 metals, its reflectance near 633 nm missed the measured one by 4 percentage points in the median, but by 19 to 28 in copper, TiN and AuAl₂, and in an earlier test by 38 in VN."}, "notes": ["The spectrum is that of independent particles, without local fields or spin–orbit coupling. The free electrons' damping isn't calculated, but taken as 0.1 eV. The transitions between bands are smeared by 0.1 eV, and their lifetimes, which would smooth peaks and dips, are left out.", "A reflectance is a flat surface's at normal incidence, and the colour is that of its mirror reflection in daylight. They and ε are means over polarisations. The film is free-standing and has that mean ε, and the sunlight is AM1.5G. The sphere is far smaller than the wavelength, and a value for a range is a mean over photon energy. The dip is the lowest clear local minimum from 390 to 750 nm, and its place is only rough.", "The lowest plasmon is taken as the first energy at which ε₁ rises through zero with an ε₂ under 2, or under 5 if that zero is sharp. The strongest peak of energy loss can lie far higher. Over 8 eV ε₁ often grazes zero, so the plasmon can be many eV wide, and another zero could have counted. Its energy hasn't been tested against measurement."], "values": {"unscreened_plasma_energy_of_free_electrons_eV": 3.38, "least_unscreened_plasma_energy_over_polarisations_eV": 2.17, "polarisation_of_plasmon_and_onset": "in the direction in which the crystal conducts best", "lowest_plasmon_eV": 14.6, "interband_onset_eV": null, "reflectance_percent": {"450 nm": 40, "550 nm": 44, "633 nm": 47, "650 nm": 48}, "permittivity_at_633_nm": {"ε1": 0.62, "ε2": 13}, "dip_in_reflectance": {"wavelength_nm": 470, "reflectance_percent": 39}, "interband_ε2": {"0.5 eV": 42, "0.75 eV": 24, "1 eV": 21, "1.25 eV": 22, "1.5 eV": 20, "2 eV": 13, "3 eV": 13, "5 eV": 6.6}, "colour_CIELAB": {"L*": 72, "a*": 1, "b*": 4, "C*": 5}, "sunlight_absorbed_by_an_opaque_piece_percent": 49, "daylight_through_a_10_nm_film_percent": 34, "width_of_hyperbolic_range_eV": 0.0, "absorption_of_a_small_sphere_in_water_um2_per_um3": {"400 to 700 nm": 17, "700 to 1350 nm": 6.5}, "mean_interband_ε2_from_800_to_2500_nm": 24}, "structure": {"cell": {"a": 10.733, "b": 4.202, "c": 8.159, "beta": 106.17}, "sites": [["Ca", "2a", 0, 0, 0], ["Ca", "4i", 0.3856, 0, 0.3101], ["Ni", "4i", 0.3148, 0, 0.6497], ["Ge", "4i", 0.1151, 0, 0.4122], ["Ge", "4i", 0.2829, 0, 0.9227]], "relaxed_in": "r²SCAN", "starting_structure": "a calculated one from the Alexandria database"}, "ground_state": {"method": "r²SCAN", "program": "dft", "energy_above_hull_meV_per_atom": 40, "magnetic_order": "none"}, "notes_on_the_results": {"notes": ["The free electrons' plasma energy is 3.38 eV (4.3 along b, 3.3 at 29° from a and 2.2 at 45° from c). The plasmon is given for light polarised in the direction in which the crystal conducts best. That polarisation's ε₁ first rises through zero at 1.23 eV, but with an ε₂ of 21 that is too damped to count as a plasmon. The lowest zero that is sharp, or has little loss, is the plasmon at 14.60 eV.", "For light polarised in the direction in which the crystal conducts best, the ε₂ of the transitions between bands is already over 1 at 0.3 eV, the lowest energy that is looked at, so no onset is given. A clear window, in which it stays under 1 just above the plasmon, is looked for only where the plasmon lies under 5 eV.", "At 633 nm, by axis, ε is −4.1 + 15i at 30° from c, −0.40 + 12i along b and 6.4 + 13i at 46° from a. Depending on the polarisation, the reflectance runs from 41 to 55%, a contrast of 14 points.", "The absorption of a small sphere of it in water has no strong, clear peak between 0.5 and 5 eV, but rises to 69 μm² per μm³ by 5 eV. The sphere's plasmon needs ε₁ near −3.5 and a small ε₂.", "From 3.04 eV to 5.21 eV, ε₁ is negative for one polarisation and positive for another, and that is the widest of several such stretches. But to count as hyperbolic it has to be larger in size than ε₂ in both, and no such range is 0.05 eV wide. Within that stretch it comes nearest at 3.80 eV, where ε is −3.8 + 8.7i along b and 2.3 + 8.3i at 36° from a."]}, "run_times": {"this_property": ["r²SCAN single point with independent-particle optics (9 atoms, 384 k-points, 139 bands, k·p interpolation between the k-points): 51 s on 16 vCPUs (AMD EPYC)."]}}